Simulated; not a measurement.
{"formula": "NiMnPdS4", "space_group": "Imma", "property": "magnetic moments under pressure", "method": {"name": "r²SCAN, from cells of slightly less and more volume with the shape and atoms relaxed, at 0 K", "program": "dft", "known_error": "In our tests of r²SCAN on three strongly magnetic metals, the net moment's fall with pressure was within 12% of the measured one in two of them, but three times too small in YFe₂, and in 29 crystals whose d ln m/d ln V was 1 or more, another meta-GGA found no magnetic order in half, and typically differed by a factor of two in the rest."}, "notes": ["The remaining notes are on the crystal's structure and ground state.", "Without a U, r²SCAN can turn an insulating sulfide or selenide with moments into a metal, as r²SCAN did GaV₄S₈ in our tests, though most such metals had no gap in HSE06 either.", "r²SCAN can give a metal moments that are too large, or that the real one lacks, and can choose the wrong order."], "values": {"log_moment_slope_with_log_volume": 1.95, "hydrostatic_bulk_modulus_GPa": 97.9}, "structure": {"cell": {"a": 6.891, "b": 6.976, "c": 9.71}, "sites": [["Ni", "4a", 0, 0, 0], ["Mn", "4c", 0.25, 0.25, 0.25], ["Pd", "4e", 0, 0.25, 0.6257], ["S", "8h", 0, 0.0217, 0.2347], ["S", "8i", 0.2233, 0.25, 0.0103]], "relaxed_in": "r²SCAN", "starting_structure": "a calculated one from the Alexandria database"}, "ground_state": {"method": "r²SCAN", "program": "dft", "energy_above_hull_meV_per_atom": 73, "magnetic_order": "ferrimagnetic"}, "notes_on_the_results": {"notes": ["With 2% less and more volume (steps of 0.02 in ln V), and the shape and atoms relaxed, in the same magnetic order, the pressure changes by +2.06 and −1.86 GPa, which is a bulk modulus of 97.9 GPa. Each 1% of volume changes a by 0.41%, b by 0.28% and c by 0.31%.", "The integral of the spin density's size, which is 0.62 μB per atom, changes by −3.85% when squeezed and by +3.97% when stretched, so d ln m/d ln V is 1.95. The net moment changes by +0.003 and −0.005 μB per formula unit."]}, "run_times": {"this_property": ["r²SCAN relaxation in a fixed cell, 6 runs (14 atoms, 7×7×7 k-mesh, spin-polarised): from 25 s (2 steps) to 70 s (4 steps) on 16 vCPUs (Intel Xeon), summing to 4.7 min."]}}